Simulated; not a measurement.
{"formula": "Y6Ir2Te3Se", "space_group": "C2/m", "property": "plasma frequency and Fermi velocity", "method": {"name": "r²SCAN+rVV10", "program": "The DFT code and BoltzTraP2 26.3.1", "known_error": "In our tests on 28 metals, its plasma frequencies missed the measured ones by 13% in the median and were mostly too high, most of all in the magnets Fe and FeSn, at 1.7 and 2.6 times the measured."}, "notes": ["BoltzTraP2 interpolated the bands from 1411 irreducible k-points. The sums over the Fermi surface are at 300 K, without spin–orbit coupling. The plasma frequency is Drude's, unscreened. All electrons are taken to have one mean free path λ, which isn't calculated. Correlations that make electrons heavier are left out."], "values": {"plasma_frequency_eV": 1.6, "rms_fermi_velocity_1e5_m_per_s": 2.99, "resistivity_times_mean_free_path_1e-16_ohm_m2": 63.2, "lowest_plasma_frequency_eV": 1.34, "highest_plasma_frequency_eV": 1.82, "resistivity_times_mean_free_path_along_best_axis_1e-16_ohm_m2": 48.9, "resistivity_times_mean_free_path_along_worst_axis_1e-16_ohm_m2": 83.7}, "structure": {"cell": {"a": 18.706, "b": 4.143, "c": 8.604, "beta": 106.21}, "sites": [["Y", "4i", 0.1683, 0, 0.6319], ["Y", "4i", 0.1746, 0, 0.0674], ["Y", "4i", 0.4816, 0, 0.252], ["Ir", "4i", 0.3306, 0, 0.1547], ["Te", "2a", 0, 0, 0], ["Te", "4i", 0.3409, 0, 0.6535], ["Se", "2c", 0, 0, 0.5]], "relaxed_in": "r²SCAN+rVV10", "starting_structure": "a calculated one from the Alexandria database"}, "ground_state": {"method": "r²SCAN+rVV10", "program": "dft", "energy_above_hull_meV_per_atom": 21, "magnetic_order": "none"}, "notes_on_the_results": {"notes": ["The plasma frequency is 1.82 eV along b, 1.61 at 11° from [10−1] and 1.34 at 31° from [101], with a root mean square of 1.60. On their own k-mesh, these sums have 0.29 states per eV and atom at the Fermi level.", "The resistivity times λ is 48.9 × 10⁻¹⁶ Ω m² along b, 66.4 at 17° from a and 83.7 at 17° from the normal to the ab plane, with a harmonic mean of 63.2.", "The remaining notes are on the crystal's structure and ground state.", "Spin–orbit coupling takes the ground state's density of states at the Fermi level from 0.33 to 0.26 per eV per atom."]}, "run_times": {"this_property": ["r²SCAN+rVV10 single point with band energies, 7 runs (12 atoms, 160 k-points): from 18 s (bands at 85 k-points) to 41 s (bands at 1,411 k-points) on 16 vCPUs (AMD EPYC), summing to 3.3 min.", "BoltzTraP2, band interpolation and Boltzmann transport, 4 runs (12 atoms, 4 bands): from 2 s (85 irreducible k-points) to 9 s (1,411 irreducible k-points) on 4 vCPUs (AMD EPYC), summing to 17 s.", "Together these used 54 vCPU-minutes."]}}